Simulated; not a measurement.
{"formula": "(NH3OH)C3H2O2N9", "space_group": "P1", "property": "relaxed structure and formation energy", "method": {"name": "r²SCAN+rVV10", "program": "dft", "known_error": "On molecular and organic crystals with hydrogen in our tests, none with a Hubbard U, it put 14 formation energies 0.1 eV per atom below their measured enthalpies, and made volumes 5% too small, on average. Its competing phases and elements may have used any of our builds. Put on one zero, their energies agreed within 0.13 meV per atom in nine of ten, but about one magnetic run in fifty ended in another state."}, "notes": ["The hull is built from a list of measured and predicted phases of these elements, in the same method. Most of those were relaxed by a learned potential and then loosely by DFT, which in a few left the potential's cell as it was.", "The formation energy leaves out zero-point energy, which matters with so much hydrogen, and in our tests those of compounds rich in N–H bonds lay 0.06 to 0.19 eV per atom below their measured enthalpies.", "The cohesive energy is relative to free atoms, and not to free molecules.", "An organic compound can lie far above the hull and still keep, since its bonds change only over high barriers.", "A label such as C1 counts that element's sites, in the structure's order.", "The formation energy is relative to graphite, H₂ molecules, O₂ molecules and N₂ molecules.", "Our list of phases has no other structure of this formula, so none was compared."], "caution": "Some of these results are doubtful; see the notes after them.", "values": {"formation_energy_eV_per_atom": -0.003, "energy_above_hull_meV_per_atom": 481, "cohesive_energy_eV_per_atom": 4.26, "band_gap_eV": 1.34, "gap_is_direct": false, "least_direct_gap_eV": 1.64, "density_g_per_cm3": 1.91, "volume_Å3_per_atom": 9.08, "magnetic_order": "none", "dimensions_of_bonding": 0, "is_polar": true, "nearest_neighbours_Å": {"H–O": 1.0, "H–N": 1.02, "O–N": 1.24, "N–N": 1.28, "C–N": 1.32}, "neighbours": {"C1, C2 and C3": "3 N at 1.32 to 1.41 Å", "H1 and H4": "1 N at 1.02 to 1.05 Å, facing 1 N at 1.82 to 1.90 Å (N–H···N 168 to 173°)", "H2 and H3": "1 N at 1.03 to 1.04 Å, facing 1 N at 2.00 to 2.23 Å (N–H···N 125 to 143°)", "H5": "1 O at 1.00 Å, facing 1 O at 1.69 Å (O–H···O 175°)", "H6": "1 N at 1.02 Å, facing 1 O at 1.97 Å (N–H···O 156°)", "O1": "1 H at 1.00 Å and 1 N at 1.40 Å", "O2 and O3": "1 N at 1.24 to 1.27 Å", "N1": "1 N at 1.35 Å and 2 C at 1.36 and 1.37 Å", "N2": "2 H at 1.02 Å (119° apart) and 1 C at 1.32 Å", "N3, N4, N6, N7, N8 and N10": "1 C at 1.33 to 1.41 Å and 1 N at 1.28 to 1.35 Å (C–N–N 107 to 120°)", "N5": "2 O at 1.24 and 1.27 Å and 1 N at 1.31 Å", "N9": "3 H (1 at 1.03, 1 at 1.04 and 1 at 1.05 Å) and 1 O at 1.40 Å"}, "lowest_mixture_of_other_formulas": [{"formula": "N2", "space_group": "P4_2/mnm", "share_of_atoms": 0.386, "formation_energy_eV_per_atom": -0.047, "structure_is_from": "the Materials Project"}, {"formula": "NH4HCO3", "space_group": "Pccn", "share_of_atoms": 0.341, "formation_energy_eV_per_atom": -0.965, "structure_is_from": "the Materials Project"}, {"formula": "NH4CH2O2N", "space_group": "Ibam", "share_of_atoms": 0.188, "formation_energy_eV_per_atom": -0.731, "structure_is_from": "the Materials Project"}, {"formula": "C", "share_of_atoms": 0.085}], "energy_above_that_mixture_meV_per_atom": 481}, "measured": ["Measured at an unlisted temperature: a = 3.994 Å, b = 6.999 Å, c = 7.979 Å, α = 76.77°, β = 76.86° and γ = 79.83° (Hu et al., ACS Applied Energy Materials, 2020; COD 4517675). The relaxed volume is 4.7% smaller. In the measured cell, the relaxed fractional coordinates put every atom but H within 0.06 Å of its measured place, and every H within 0.23 Å. A measured place of H is often rough, above all where it was found with X-rays, which hardly see H and put it too near the atom that it is bonded to.", "Measured: volume 9.53 Å³/atom (296 K, diffraction)."], "structure": {"cell": {"a": 3.946, "b": 6.889, "c": 7.733, "alpha": 78.14, "beta": 78.09, "gamma": 80.63}, "sites": [["C", "1a", 0, 0, 0], ["C", "1a", 0.125, 0.4405, 0.6806], ["C", "1a", 0.7435, 0.3743, 0.9254], ["H", "1a", 0.3002, 0.7335, 0.9759], ["H", "1a", 0.5504, 0.0633, 0.5801], ["H", "1a", 0.6631, 0.9814, 0.3828], ["H", "1a", 0.8398, 0.8516, 0.5638], ["H", "1a", 0.9357, 0.2449, 0.4027], ["H", "1a", 0.9607, 0.7292, 0.1631], ["O", "1a", 0.0339, 0.1053, 0.4488], ["O", "1a", 0.3823, 0.7138, 0.4137], ["O", "1a", 0.8034, 0.4882, 0.3273], ["N", "1a", 0.0254, 0.2915, 0.8174], ["N", "1a", 0.0969, 0.8078, 0.052], ["N", "1a", 0.1686, 0.0986, 0.8484], ["N", "1a", 0.4095, 0.3938, 0.5588], ["N", "1a", 0.5246, 0.5387, 0.4323], ["N", "1a", 0.5912, 0.2672, 0.0787], ["N", "1a", 0.6672, 0.5664, 0.8575], ["N", "1a", 0.7181, 0.0835, 0.1182], ["N", "1a", 0.7508, 0.9935, 0.4971], ["N", "1a", 0.9019, 0.608, 0.7065]], "relaxed_in": "r²SCAN+rVV10", "before_relaxation": {"source": "a measured one from the Crystallography Open Database", "space_group": "P1", "cell": {"a": 3.994, "b": 6.999, "c": 7.979, "alpha": 76.77, "beta": 76.86, "gamma": 79.83}, "sites": [["C", "1a", 0, 0, 0], ["C", "1a", 0.1225, 0.4398, 0.6844], ["C", "1a", 0.7455, 0.372, 0.9269], ["H", "1a", 0.263, 0.7463, 0.991], ["H", "1a", 0.5783, 0.0533, 0.5754], ["H", "1a", 0.6635, 0.9826, 0.4111], ["H", "1a", 0.8139, 0.8717, 0.56], ["H", "1a", 0.9501, 0.211, 0.4153], ["H", "1a", 0.9814, 0.746, 0.1497], ["O", "1a", 0.0272, 0.1017, 0.4464], ["O", "1a", 0.3817, 0.7106, 0.4206], ["O", "1a", 0.7932, 0.487, 0.331], ["N", "1a", 0.0245, 0.2915, 0.8208], ["N", "1a", 0.0922, 0.8084, 0.0531], ["N", "1a", 0.1704, 0.0967, 0.8511], ["N", "1a", 0.406, 0.3911, 0.563], ["N", "1a", 0.5209, 0.5364, 0.4373], ["N", "1a", 0.5914, 0.2631, 0.0805], ["N", "1a", 0.6657, 0.5631, 0.8615], ["N", "1a", 0.7159, 0.0809, 0.1184], ["N", "1a", 0.7448, 0.9923, 0.5035], ["N", "1a", 0.9045, 0.6059, 0.7088]]}}, "notes_on_the_results": {"notes": ["DFT reaches this structure both by itself and after a learned potential has taken the relaxation's first steps. No distortion of lower symmetry was looked for, except any that an order of spins or orbitals brings, so the crystal may be unstable against one.", "The strongest bonds, judged by their lengths, form separate C₃H₂O₂N₉ and NH₃OH groups, and the shortest contact between those is H–O at 1.69 Å. Between atoms other than H it is O–O at 2.69 Å.", "The relaxed crystal is itself among the listed phases, and the Materials Project or the COD lists a sample in its space group.", "No moments survive from a start with parallel spins.", "The band gap is indirect, from the zone-boundary point k = (0.5, 0.5, 0.5) to the zone-boundary point k = (0, 0.5, 0.5). The least direct gap lies at the zone-boundary point k = (0.5, 0.5, 0.5). Here k is in the reciprocal axes of the conventional cell.", "In our tests on crystals of molecules, so narrow a gap in r²SCAN+rVV10 was typically 25 to 40% narrower than HSE06's, which may itself be too narrow."]}, "run_times": {"relaxation_and_ground_state": ["The learned potential PET-MAD, first guess at the structure, which DFT may not use (22 atoms): 26 s on 4 vCPUs (AMD EPYC).", "r²SCAN+rVV10 single point, 2 runs (22 atoms, 54 k-points, spin-polarised): 16 to 31 s each on 4 vCPUs.", "r²SCAN+rVV10 relaxation, 3 runs (22 atoms): from 15 s (36 k-points, 8 steps) to 21 s (54 k-points, 13 steps) on 16 vCPUs (AMD EPYC), summing to 53 s.", "r²SCAN+rVV10 relaxation (22 atoms, 240 k-points, 2 steps): 3 s on one H100 GPU.", "r²SCAN+rVV10 single point with band energies (22 atoms, 54 k-points, bands at 179 k-points): 20 s on 16 vCPUs (Intel Xeon).", "r²SCAN+rVV10 single point with band energies (22 atoms, 54 k-points, bands at 15 k-points): 11 s on 4 vCPUs (Intel Xeon 6975P-C).", "Together these used 25 vCPU-minutes and 3 s of an H100."]}}